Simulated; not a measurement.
{"formula": "K3PdCl5", "space_group": "P4/mbm", "property": "spin–orbit splittings at the band edges", "method": {"name": "r²SCAN with spin–orbit coupling", "program": "dft", "known_error": "In our tests on 11 semiconductors with no atom heavier than tellurium, r²SCAN's split-off energies were typically 5% under the measured ones (in Carrier and Wei, arXiv:cond-mat/0403409), while its gaps are usually too narrow, and its spin splittings have had only one test against measurement (Sakano et al., arXiv:1205.3005)."}, "notes": ["The bands, and so the gap, were made self-consistent with spin–orbit coupling, with no atom moved.", "The crystal has an inversion, which with time reversal keeps every level twofold, so no band's spins are split.", "The remaining notes are on the crystal's structure and ground state.", "In our tests on compounds of Rh, Ir, Pd, Pt or Au with oxygen or a halogen, the gap in r²SCAN+rVV10 was typically 30 to 50% narrower than HSE06's, which may itself be too wide."], "structure": {"cell": {"a": 8.11, "c": 7.376}, "sites": [["K", "2a", 0, 0, 0], ["K", "4h", 0.1597, 0.6597, 0.5], ["Pd", "2d", 0, 0.5, 0], ["Cl", "2b", 0, 0, 0.5], ["Cl", "8k", 0.3561, 0.8561, 0.2171]], "relaxed_in": "r²SCAN+rVV10", "starting_structure": "a calculated one from the Alexandria database"}, "values": {"r²SCAN_gap_without_the_coupling_eV": 1.94, "r²SCAN_gap_with_the_coupling_eV": 1.92, "valence_top_at": "Z", "conduction_bottom_at": "A", "valence_spin_splitting_meV": 0, "valence_spin_splitting_coefficient_α_eV_Å": 0, "conduction_spin_splitting_meV": 0, "conduction_spin_splitting_coefficient_α_eV_Å": 0}, "ground_state": {"method": "r²SCAN+rVV10", "program": "dft", "energy_above_hull_meV_per_atom": 33, "magnetic_order": "none"}, "notes_on_the_results": {"notes": ["Without the coupling, neither edge is a threefold level that lies clear of the other bands, so no split-off energy is given."]}, "run_times": {"this_property": ["r²SCAN single point, 2 runs (18 atoms): 10 s (3×3×3 k-mesh) and 21 s (5×5×5 k-mesh) on 4 vCPUs (Intel Xeon).", "r²SCAN single point with band energies, 2 runs (18 atoms, 3×3×3 k-mesh): 6 s (bands at 36 k-points) and 8 s (bands at 25 k-points) on 16 vCPUs (Intel Xeon).", "r²SCAN+SOC single point with band energies (18 atoms, 3×3×3 k-mesh, with a search for the band edges over many further k-points): 14 s on 16 vCPUs (Intel Xeon).", "Together these used 9.5 vCPU-minutes."]}}